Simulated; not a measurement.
{"formula": "C24H32CuN4O6", "space_group": "P-1", "property": "surface energy and band edges", "of": {"face": "(1 1 1)", "termination": "H, with half a plane of H at 0.28 Å, C (out of CH) at 0.69 Å, C (out of CH) at 0.84 Å, H at 1.31 Å, half a plane of C at 1.40 Å, C at 1.70 Å, H at 1.81 Å, H (out of CH) at 1.90 Å, H (out of CH) at 2.14 Å, C at 2.26 Å, CO at 2.40 Å, half a plane of H at 2.58 Å and C2H3ON at 3.13 Å beneath it as cut"}, "method": {"name": "r²SCAN+rVV10 on a slab, with HSE06 for the band edges that are marked so", "program": "dft", "known_error": "Magnets with a gap are untested, and on ten faces of other crystals ionisation energies were on average 0.8 eV too low in r²SCAN and 0.4 eV off in HSE06, and up to 1.7 and 1.1 too low."}, "notes": ["The slab was started in the crystal's magnetic order, and no other was tried at the face.", "Layers, chains or molecules can stay where the learned potential left them, with forces under the limit, so the outer atoms' moves are unsure.", "The moments are sizes, for each element's outermost atoms, however deep those lie. Each is within a sphere whose radius is about 0.4 of its atom's shortest bond, so a change in that bond at the face changes the value by that alone.", "The cut isn't flat, but goes round some atoms.", "The cut breaks only hydrogen bonds, 2.0 H···O (1.81 Å) per nm², for the two new faces together.", "The slab's atoms weren't shaken in DFT, so any distortion that orders the orbitals at the face may have been missed. In our tests with a U on six faces whose ions have a choice of orbitals, shaking lowered two surface energies, by 12 and 23%.", "The slab is bare and stoichiometric. A learned potential (PET-OMat) chose its cut and starting positions, from which r²SCAN+rVV10 relaxed it, with its middle held. A reconstruction may have been missed.", "The remaining notes are on the crystal's structure and ground state.", "r²SCAN binds monovalent Cu in oxides too weakly against divalent Cu and the metal, by about 0.1 eV for each Cu atom in our test against measurement. So it makes Cu₂O unstable against CuO and Cu, though the real one is stable.", "Without a U, the gap in r²SCAN+rVV10 of a compound with moments on an open d shell can be several times too narrow.", "r²SCAN+rVV10 can choose the wrong magnetic order, or give one to a crystal that really has none."], "caution": "Some of these results are doubtful; see the notes after them.", "values": {"surface_energy_J_per_m2": 0.18, "ionisation_energy_eV": 5.42, "electron_affinity_eV": 3.54, "ionisation_energy_hse06_eV": 6.35, "electron_affinity_hse06_eV": 2.44, "gap_at_face_eV": 1.88, "tensile_surface_stress_averaged_over_directions_N_per_m": 0.1, "outer_atoms_move_out_from_slab_middle_A": {"H": 0.06}, "moment_within_spheres_of_topmost_atoms_μB": {"Cu": 0.66}, "their_moment_within_spheres_in_the_crystal_μB": {"Cu": 0.66}}, "structure": {"cell": {"a": 6.704, "b": 8.859, "c": 10.928, "alpha": 76.66, "beta": 75.77, "gamma": 71.54}, "sites": [["N", "2i", 0.0175, 0.7699, 0.0504], ["N", "2i", 0.1687, 0.5103, 0.112], ["H", "2i", 0.0103, 0.7174, 0.3305], ["H", "2i", 0.091, 0.745, 0.4628], ["H", "2i", 0.0723, 0.939, 0.573], ["H", "2i", 0.0861, 0.6946, 0.7356], ["H", "2i", 0.1493, 0.4143, 0.3912], ["H", "2i", 0.2292, 0.4414, 0.5247], ["H", "2i", 0.2795, 0.3996, 0.1291], ["H", "2i", 0.2983, 0.1152, 0.4531], ["H", "2i", 0.3285, 0.864, 0.6165], ["H", "2i", 0.296, 0.1277, 0.2019], ["H", "2i", 0.3538, 0.6699, 0.002], ["H", "2i", 0.3629, 0.134, 0.5948], ["H", "2i", 0.3474, 0.7082, 0.253], ["H", "2i", 0.4413, 0.1105, 0.8795], ["H", "2i", 0.4828, 0.5802, 0.6766], ["H", "2i", 0.5305, 0.1368, 0.19], ["Cu", "1a", 0, 0, 0], ["C", "2i", 0.0442, 0.2707, 0.5681], ["C", "2i", 0.0475, 0.4649, 0.8408], ["C", "2i", 0.0739, 0.9708, 0.7586], ["C", "2i", 0.0951, 0.4256, 0.4928], ["C", "2i", 0.143, 0.3004, 0.8807], ["C", "2i", 0.1646, 0.5694, 0.7669], ["C", "2i", 0.1811, 0.963, 0.6208], ["C", "2i", 0.1988, 0.6527, 0.0482], ["C", "2i", 0.235, 0.122, 0.5547], ["C", "2i", 0.3638, 0.2362, 0.8487], ["C", "2i", 0.3839, 0.504, 0.7345], ["C", "2i", 0.4813, 0.34, 0.7748], ["O", "2i", 0.1233, 0.0052, 0.2062], ["O", "2i", 0.1966, 0.9582, 0.8366], ["O", "2i", 0.3809, 0.2016, 0.196]], "relaxed_in": "r²SCAN+rVV10", "starting_structure": "a measured one from the Crystallography Open Database", "slab": {"atoms": 201, "thickness_A": 17.6, "surface_cell": {"a": 9.26, "b": 11.33, "gamma": 73.1}}}, "ground_state": {"method": "r²SCAN+rVV10", "program": "dft", "energy_above_hull_meV_per_atom": 126, "magnetic_order": "ferromagnetic", "kind_of_order_is_decided_in_this_method": false}, "notes_on_the_results": {"notes": ["Relaxing moves H atoms by up to 2.0 Å, so the values are of a face that has rearranged, and may no longer end as it was cut.", "The surface stress isn't converged with thickness: a thinner slab gives 0.4 N/m.", "The remaining notes are on the crystal's structure and ground state.", "Its volume ends 6% smaller than in the measured structure from which it began. The calculation leaves out thermal and zero-point expansion.", "The magnetic order is undecided, since the lowest states are too close to rank with confidence."]}, "run_times": {"this_property": ["The learned potential PET-OMat, first guess at the structure, which DFT may not use (67 atoms): 35 s on 4 vCPUs (AMD EPYC).", "The learned potential PET-OMat, screening and relaxations of candidate slabs, 6 runs: from 8 s (at most 96 atoms) to 22 min (at most 200 atoms, 8 faces) on 16 vCPUs, summing to 38 min.", "r²SCAN+rVV10 relaxation in a fixed cell, 8 runs (spin-polarised, cell with vacuum): from 2.0 min (201 atoms, 4 k-points, 8 steps) to 5.3 min (201 atoms, 6 k-points, 17 steps) on 16 vCPUs (AMD EPYC), summing to 32 min.", "r²SCAN+rVV10 single point, 15 runs (spin-polarised): from 18 s (67 atoms, 24 k-points) to 2.1 min (201 atoms, 6 k-points, cell with vacuum) on 16 vCPUs, summing to 13 min.", "r²SCAN+rVV10 single point with band energies, 5 runs (spin-polarised): from 14 s (67 atoms, 12 k-points, bands at 1 k-point) to 4.5 min (201 atoms, 6 k-points, bands at 17 k-points, cell with vacuum) on 16 vCPUs, summing to 14 min.", "HSE06 single point with band energies (67 atoms, 12 k-points, bands at 3 k-points, spin-polarised): 75 s on 16 vCPUs (AMD EPYC).", "HSE06 single point, 4 runs (134 atoms, spin-polarised, cell with vacuum): from 1.7 min (2 k-points) to 3.2 min (4 k-points) on 16 vCPUs (AMD EPYC), summing to 9.9 min.", "Together these used 29 vCPU-hours.", "These runs were for 4 cuts of its faces together."]}}